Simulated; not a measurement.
{"formula": "Ti4Ru5Ge", "space_group": "P4/mmm", "property": "electric field gradients and quadrupole couplings", "method": {"name": "r²SCAN", "program": "dft", "known_error": "In our tests on 74 crystals, 83 quadrupole couplings of various elements lay typically 10% from the measured ones, and within 25% four times in five, though small ones can be far off."}, "caution": "Some of these results are doubtful; see the notes after them.", "structure": {"cell": {"a": 3.062, "c": 15.163}, "sites": [["Ti", "2g", 0, 0, 0.1009], ["Ti", "2g", 0, 0, 0.3033], ["Ru", "1c", 0.5, 0.5, 0], ["Ru", "2h", 0.5, 0.5, 0.2024], ["Ru", "2h", 0.5, 0.5, 0.404], ["Ge", "1b", 0, 0, 0.5]], "relaxed_in": "r²SCAN", "starting_structure": "a calculated one from the Alexandria database"}, "values": {"sites": null}, "ground_state": {"method": "r²SCAN", "program": "dft", "energy_above_hull_meV_per_atom": 67, "magnetic_order": "none"}, "notes_on_the_results": {"notes": ["The gradients are for atoms at rest. Vzz is the tensor's principal value of largest size, in 10²¹ V/m², and η its asymmetry. C_Q is the size of eQVzz/h, for ⁴⁹Ti, which has spin 7/2 and Q = +247 mb (Stone, IAEA, INDC(NDS)-0833, 2021). A site's number counts its element's sites in the structure's order. None is given as a value, since a gradient at Ti didn't settle.", "The gradient at Ti1 didn't settle, since its Vzz of about +0.17 changes by 0.06 on a coarser mesh of k-points.", "At Ti2, Vzz = +1.87 along c and η = 0, so ⁴⁹Ti has C_Q = 11.2 MHz and its highest NQR line at 2.40 MHz.", "Vzz at other sites: Ru1 −0.35, Ru2 −0.23, Ru3 −8.64, Ge −5.16.", "At another element's site that isn't called unsure, a coarser mesh of k-points may change the gradient by up to a quarter, or by 0.04 × 10²¹ V/m² where it is small."]}, "run_times": {"this_property": ["r²SCAN single point with electric field gradients (10 atoms, 2,888 k-points): 14 s on 16 vCPUs (AMD EPYC).", "r²SCAN single point with electric field gradients (10 atoms, 1,350 k-points): 27 s on 4 vCPUs (Intel Xeon).", "Together these used 5.5 vCPU-minutes."]}}